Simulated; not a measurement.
{"material": "amorphous Ge₂₇Ag₂₀Ga₁₉Se₃₄", "nominal_atomic_percent": {"Ag": 20.0, "Ga": 19.0, "Ge": 27.0, "Se": 34.0}, "how_its_cells_were_made": "The learned potential PET-MAD-S 1.6 cooled 6 melts of about 100 atoms (starting temperature 900 to 1000 K) at 7 to 8 K/ps, under 1 GPa and with its pressure corrected to DFT's, to 45% of their starting temperature, and then to 300 K in a few ps. VASP, in r²SCAN+rVV10 without spin, then relaxed each glass's atoms and volume at 0 K. The melts were cooled under a load, which was chosen to bring six trial glasses near their measured densities. So fast a quench leaves more disorder than a real glass has, and the composition may really crystallise or unmix.", "cells": 6, "density": {"method": "The volume that VASP's r²SCAN+rVV10 gave after the learned potential's quench.", "known_error": "It was about 4% under the measured density in 32 chalcogenide glasses and films.", "g_per_cm3": 5.9}, "thermal_conductivity": {"method": "Calculated by the harmonic theory of Allen and Feldman, in r²SCAN+rVV10 without spin, by our plane-wave PAW DFT code. That relaxed each cell's atoms again at its volume, to 0.003 eV/Å, and found its force constants by perturbation theory, at 420 eV and Γ. They were interpolated to 4×4×4 wavevectors. The long-ranged forces of the Born charges are left out in every cell, and the levels there are smeared by 0.05 eV. A mode's diffusivity sums its couplings to the others by the heat flux, and we gave that sum's delta function a Gaussian's standard deviation of 0.38 to 0.43 meV, which is four spacings of the lower half of the modes. The modes have Bose–Einstein statistics, and the structure is frozen at every temperature. Anharmonicity, the long free paths of sound waves, any electrons' heat and a film's interfaces are left out.", "known_error": "It usually reads low, and it failed its check on changes. For about 35 chalcogenide glasses and films at room temperature, it gave a median of about 0.75 of the measured value, and 0.6 to 1.15 for eight in ten. Most bulk selenides read about 0.7, as did Ge₂Sb₂Te₅, the best-measured film, while one laboratory's films and two Te-rich glasses mostly read high. It followed the changes among bulk Ge–Ga–Se glasses, but among like tellurides it did worse than assuming none. Other temperatures are unchecked, and many such glasses soften or crystallise below 600 K.", "numerical_tests": "In tests on about ten chalcogenide cells, another k-point moved the value at 300 K by up to 4%, and the recommended 500 eV by about 1% at most. Leaving out the Born charges' forces lowered it by 2 to 6%. VASP's force constants, with our own sum, gave 7% more in one cell. Twice the atoms moved GeSe₂'s by −1 ± 3%.", "cautions": ["Some of these results are doubtful; see the notes after them."], "at_300_k_w_per_m_k": 0.253, "its_standard_error_over_the_cells": 0.004, "by_cell_at_300_k_w_per_m_k": {"1": 0.269, "2": 0.243, "3": 0.254, "4": 0.241, "5": 0.258, "6": 0.253}, "thermal_diffusivity_at_300_k_mm2_per_s": 0.146, "by_temperature_w_per_m_k": {"100 K": 0.221, "150 K": 0.24, "200 K": 0.247, "250 K": 0.251, "300 K": 0.253, "400 K": 0.255, "500 K": 0.256, "600 K": 0.257}, "notes_on_the_results": {"cautions": ["In cell 3, some interpolated modes away from Γ are imaginary, and are left out.", "Cell 1: Its response to a field was very uneven, or off by over 10% by the program's estimate, so it was run again without the field.", "Cell 5: Its response to a field was very uneven, or off by over 10% by the program's estimate, so it was run again without the field."]}}, "minimum_thermal_conductivity": {"method": "Cahill and Pohl's formula, for comparison, with the speeds of sound from Voigt's averages of VASP's r²SCAN+rVV10 elastic constants. For those a learned potential proposed how the ions follow a strain.", "known_error": "It reads high. For about 35 chalcogenides, the value at 300 K was a median 1.3 times the measured one, and 1.1 to 2.1 for eight in ten. Such cells' Young's moduli average about 14% under the measured ones, so the speeds are probably a little low.", "longitudinal_and_transverse_speeds_km_per_s": [3.34, 1.75], "at_300_k_w_per_m_k": 0.46, "at_high_temperature_w_per_m_k": 0.47}, "thermodynamics": {"method": "Our harmonic sums over the same r²SCAN+rVV10 modes of our DFT code, at constant volume.", "known_error": "They weren't checked against measurements. They leave out anharmonicity, expansion, the glass transition and the configurational entropy.", "heat_capacity_j_per_g_k": {"100 K": 0.222, "150 K": 0.261, "200 K": 0.279, "250 K": 0.288, "300 K": 0.294, "400 K": 0.299, "500 K": 0.302, "600 K": 0.303}, "vibrational_entropy_at_300_k_j_per_k_and_mole_of_atoms": 41.1, "zero_point_energy_mev_per_atom": 25.0}, "vibrations": {"method": "Our sums over the same harmonic r²SCAN+rVV10 modes and Allen–Feldman diffusivities of our DFT code, with the cells pooled. A participation ratio is 1 where all atoms share a mode's energy equally.", "known_error": "They weren't checked against measurements. In four cells of various glasses, VASP's wavenumbers agreed within about 5 cm⁻¹ (root mean square). So small a cell describes the lowest band poorly, and overstates a localised mode's participation ratio.", "columns": ["per cent of the modes", "their mean diffusivity in mm²/s", "per cent of the conductivity at 300 K", "their mean participation ratio at Γ"], "by_wavenumber_per_cm": {"0 to 20": [1.1, 0.676, 5.5, 0.15], "20 to 40": [7.0, 0.276, 13.8, 0.26], "40 to 60": [10.3, 0.249, 18.3, 0.46], "60 to 80": [11.9, 0.223, 18.8, 0.52], "80 to 100": [10.6, 0.184, 13.8, 0.51], "100 to 120": [7.9, 0.147, 8.1, 0.44], "120 to 140": [6.7, 0.121, 5.6, 0.37], "140 to 160": [6.5, 0.102, 4.6, 0.34], "160 to 180": [6.9, 0.083, 3.9, 0.31], "180 to 200": [7.2, 0.059, 2.8, 0.27], "200 to 220": [7.6, 0.047, 2.3, 0.24], "220 to 240": [6.7, 0.034, 1.5, 0.2], "240 to 260": [5.2, 0.023, 0.8, 0.13], "260 to 280": [2.7, 0.01, 0.2, 0.07], "280 to 300": [1.5, 0.002, 0.0, 0.04], "300 to 320": [0.2, 0.001, 0.0, 0.03]}}, "run_times": ["r²SCAN+rVV10 relaxation, perturbation theory with a field and Allen–Feldman sums in our DFT code, 2 runs (97 atoms): 1,176 to 1,302 s each on 16 vCPUs (AMD EPYC).", "r²SCAN+rVV10 relaxation, perturbation theory and Allen–Feldman sums in our DFT code, 6 runs (97 to 103 atoms): 961 to 3,577 s each on 16 vCPUs (AMD EPYC)."]}